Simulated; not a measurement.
{"formula": "GdNiGa4", "space_group": "Cmcm", "property": "magnetic ground state among collinear orders", "method": {"name": "r²SCAN", "program": "dft", "known_error": "On compounds whose moments are Gd's in our tests, it told rightly whether a magnet has a net moment or is an antiferromagnet in 74 of 88, and gave a net moment to 14 of the 68 antiferromagnets. Its competing phases and elements may have used one too. Put on one zero, their energies agreed within 0.13 meV per atom in nine of ten, but about one magnetic run in fifty ended in another state."}, "notes": ["The moments are spins alone, and a site's is that within a sphere whose radius is about 0.4 of its atom's shortest bond.", "r²SCAN can choose the wrong magnetic order in a metal."], "caution": "Some of these results are doubtful; see the notes after them.", "structure": {"cell": {"a": 4.086, "b": 15.305, "c": 6.517}, "sites": [["Gd", "4c", 0, 0.383, 0.25], ["Ni", "4c", 0, 0.7237, 0.25], ["Ga", "4a", 0, 0, 0], ["Ga", "4c", 0, 0.5728, 0.25], ["Ga", "8f", 0, 0.1876, 0.0522]], "relaxed_in": "r²SCAN", "starting_structure": "a calculated one from the Open Quantum Materials Database"}, "values": {"magnetic_order": "antiferromagnetic", "kind_of_order_is_decided_in_this_method": true, "net_moment_μB_per_formula_unit": 0.0, "site_moments_μB": {"Gd": [7.07, -7.07]}, "list_of_orders": [{"order": "the ground state's order (spins opposed in none of the Gd–Gd pairs at 4.08 Å, all at 4.85 Å and none at 5.59 Å)", "energy_meV_per_magnetic_atom": -13.2}, {"order": "spins opposed in none of the Gd–Gd pairs at 4.08 Å, half at 4.85 Å and half at 5.59 Å", "energy_meV_per_magnetic_atom": -10.5}, {"order": "spins opposed in all of the Gd–Gd pairs at 4.08 Å, none at 4.85 Å and half at 5.59 Å", "energy_meV_per_magnetic_atom": -9.5}, {"order": "spins opposed in none of the Gd–Gd pairs at 4.08 Å, all at 4.85 Å and all at 5.59 Å", "energy_meV_per_magnetic_atom": -9.2}, {"order": "parallel spins", "energy_meV_per_magnetic_atom": 0}]}, "ground_state": {"method": "r²SCAN", "program": "dft", "energy_above_hull_meV_per_atom": 11}, "notes_on_the_results": {"notes": ["By their coarse meshes of k-points, the list's energies can be several meV off.", "Spins are parallel out to 4.09 Å, and opposed in all of the Gd–Gd pairs at 4.84 Å and in none at 5.60 Å. The spins form (010) layers 3.6 to 4.1 Å apart, two up and two down.", "This is the lowest state found from eight collinear starts. The list's distances and energies, per Gd, are from rougher runs with fewer k-points, on the structure relaxed from parallel spins. With the two compared states relaxed and with the full k-points, this state lies 10.9 meV per Gd below parallel spins. The list leaves out further states, from −7.1 up."]}}